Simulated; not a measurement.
{"formula": "RbAgNiF6", "space_group": "P312", "property": "band gap", "method": {"name": "HSE06, without phonons or spin–orbit coupling", "program": "dft", "known_error": "In our tests on 44 magnetic insulators of 3d metals, HSE06 missed the measured gap, mostly an edge of absorption, by 0.7 eV on average, and was usually too wide."}, "notes": ["The least direct gap is taken within one spin.", "HSE06's band edges were sought on its k-mesh, at points where the ground state's bands lie at or near their edges, and where its own levels pointed to a narrower gap. So a place that symmetry doesn't fix is usually taken from those bands, and is only rough.", "Coordinates of k are in the reciprocal axes of the conventional cell.", "The remaining notes are on the crystal's structure and ground state.", "r²SCAN+U can choose the wrong magnetic order, or give one to a crystal that really has none."], "structure": {"cell": {"a": 5.451, "c": 6.084}, "sites": [["Rb", "1a", 0, 0, 0], ["Ag", "1d", "1/3", "2/3", 0.5], ["Ni", "1f", "2/3", "1/3", 0.5], ["F", "6l", 0.3766, 0.0118, 0.3189]], "relaxed_in": "r²SCAN+U (U = 2.4 eV on Ni)", "starting_structure": "a calculated one from the Alexandria database"}, "values": {"band_gap_eV": 2.04, "gap_type": "between opposite spins", "valence_top_at": "near k = (0.33, 0.33, 0.09)", "conduction_bottom_at": "near k = (0.33, 0.33, 0.09)", "least_direct_gap_eV": 2.46, "least_direct_gap_at": "near k = (0.67, −0.33, 0.08)", "sizes_of_the_largest_moments_within_atomic_spheres_μB": {"Ni": 1.74, "Ag": 0.99, "F": 0.13}}, "ground_state": {"method": "r²SCAN+U", "program": "dft", "energy_above_hull_meV_per_atom": 71, "band_gap_eV": 1.11, "magnetic_order": "ferrimagnetic"}, "notes_on_the_results": {"notes": ["The valence top is in the spin of the positive moments, and the conduction bottom in the other."]}, "run_times": {"this_property": ["HSE06 single point with band energies (9 atoms, 4×4×4 k-mesh, bands at 5 k-points, spin-polarised): 1.7 min on 16 vCPUs (Intel Xeon)."]}}